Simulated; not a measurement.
{"material": "In₀.₀₆₂₅Al₀.₈₇₅Ga₀.₀₆₂₅N/Al₀.₄₃₇₅Ga₀.₅₆₂₅N on AlN(0001)", "family": "junctions of wurtzite nitrides and oxides", "design": {"substrate": "AlN", "face": "0001", "first": "In0.0625Al0.875Ga0.0625N", "second": "Al0.4375Ga0.5625N"}, "junction": "In₀.₀₆₂₅Al₀.₈₇₅Ga₀.₀₆₂₅N/Al₀.₄₃₇₅Ga₀.₅₆₂₅N on AlN(0001)", "substrate": "AlN", "face": "0001", "method": "VASP. Each layer is strained to the substrate's lattice and relaxed in r²SCAN+rVV10. Its band edges are HSE06's, plus the shift that spin–orbit coupling gives the valence edge in r²SCAN. A superlattice of the two, relaxed in r²SCAN, lines them up. An alloy's conduction edge is the centre of its lowest unfolded valley.", "check_against_measurements": {"summary": "Against ten measured wurtzite junctions, all with GaN or ZnO as one side, changes in the barrier for holes were worse than predicting none. That comes from ScAlN on GaN, which missed a second-hand value (Jin et al., 2020, as quoted by Lonergan et al., 2026) by 0.79 eV. Our DFT code gives the same barrier within 0.01, and the cause is unchecked. Scandium was left out of these rules after that was seen. The other nine missed by 0.07 on average, where their measured barriers average only 0.11 and none is over 0.25, so they miss the bar too. Of four barriers for electrons, two came out at about half the measured value, and one at over twice it. Larger barriers are unchecked, and the gaps weren't scored.", "properties": {"barrier for electrons": {"bar": "missed, with only four measured junctions against the six needed, which were 0.18 eV off on barriers that average 0.33", "least_change_taken_as_resolved": "0.35 eV"}, "barrier for holes": {"bar": "missed, with an error in a change of 0.25 eV, or 0.09 without one junction with scandium, where predicting no change has 0.17 and the bar is half of that", "least_change_taken_as_resolved": "0.35 eV"}}, "failed": {"barrier for holes, counting one junction with scandium, which was then left out of the family": "an error in a change of 0.25 eV, against a bar of 0.09 and 0.17 for predicting no change"}}, "limits": "The atoms are at rest and the interfaces abrupt. Each layer is taken as coherent and uniform, whether or not it could be grown so. This method's gaps are mostly too small, by up to about 0.3 eV in cubic III–V compounds, 0.5 in cubic II–VI ones and 0.9 in ZnO, so it can close a narrow gap that is really open. On this polar face the layers' polarisation gives them fields. The barriers are the steps at the interfaces, without those. An alloy's small cell can split its top valence bands without any strain, which lifts its valence edge. The small cell also mixes the valleys, so the conduction edge can lie 0.3 eV above the cell's lowest level, and is then uncertain by about 0.1. The line-up is the mean over two cuts of the alloy's cell, of which the first is shown.", "definition": "A barrier is the step in energy that a carrier meets in passing from the first layer into the second, as the mean of the superlattice's two interfaces. For electrons it is the second layer's conduction edge less the first's, and for holes the first layer's valence edge less the second's.", "barriers_eV": {"HSE06": {"electrons": -0.342, "holes": -0.235}, "HSE06 with spin–orbit coupling": {"electrons": -0.342, "holes": -0.234}}, "alignment_as_calculated": "of type I, with both carriers in the second layer, though its smaller barrier is near enough to zero for the method's error to change the type", "fields_along_0001_in_the_superlattices_layers_MV_per_cm": [2.1, -1.7], "first_layer": {"material": "In0.0625Al0.875Ga0.0625N", "cell": "one special quasirandom structure of 32 atoms", "unstrained_a_by_Vegards_law_A": 3.134, "mean_strain_in_plane_percent": -1.02, "strain_along_growth_axis_percent": 0.7, "mean_tensile_stress_in_plane_GPa": -4.9, "mean_bond_lengths_A": {"Al–N": 1.886, "Ga–N": 1.936, "In–N": 2.074}, "band_gap_eV": {"HSE06": 4.842, "HSE06 with spin–orbit coupling": 4.84}, "HSE06_valleys_above_conduction_edge_eV": {"Γ": [0.0], "U": [1.03, 1.05, 1.03], "K": [1.21], "M": [1.89, 1.93, 1.89]}, "r2SCAN_splitting_of_top_two_valence_bands_by_strain_and_the_cells_low_symmetry_eV": 0.061, "structure_before_relaxing": {"cell_A": [[6.204, 0.0, 0.0], [-3.102, 5.373, 0.0], [0.0, 0.0, 10.122]], "symbols": ["Al", "N", "In", "N", "Al", "N", "Al", "N", "Ga", "N", "Al", "N", "Al", "N", "Al", "N", "Al", "N", "Al", "N", "Al", "N", "Al", "N", "Al", "N", "Al", "N", "Al", "N", "Al", "N"], "positions_A": [[-0.0, 1.791, 1.265], [-0.0, 1.791, 3.163], [1.551, 0.895, 3.796], [1.551, 0.895, 0.633], [-0.0, 1.791, 6.326], [-0.0, 1.791, 8.224], [1.551, 0.895, 8.857], [1.551, 0.895, 5.694], [-1.551, 4.477, 1.265], [-1.551, 4.477, 3.163], [-0.0, 3.582, 3.796], [-0.0, 3.582, 0.633], [-1.551, 4.477, 6.326], [-1.551, 4.477, 8.224], [-0.0, 3.582, 8.857], [-0.0, 3.582, 5.694], [3.102, 1.791, 1.265], [3.102, 1.791, 3.163], [4.653, 0.895, 3.796], [4.653, 0.895, 0.633], [3.102, 1.791, 6.326], [3.102, 1.791, 8.224], [4.653, 0.895, 8.857], [4.653, 0.895, 5.694], [1.551, 4.477, 1.265], [1.551, 4.477, 3.163], [3.102, 3.582, 3.796], [3.102, 3.582, 0.633], [1.551, 4.477, 6.326], [1.551, 4.477, 8.224], [3.102, 3.582, 8.857], [3.102, 3.582, 5.694]]}, "structure_after_relaxing": {"cell_A": [[6.204, 0.0, 0.0], [-3.102, 5.373, 0.0], [0.0, 0.0, 10.131]], "symbols": ["Al", "N", "In", "N", "Al", "N", "Al", "N", "Ga", "N", "Al", "N", "Al", "N", "Al", "N", "Al", "N", "Al", "N", "Al", "N", "Al", "N", "Al", "N", "Al", "N", "Al", "N", "Al", "N"], "positions_A": [[-0.016, 1.8, 1.212], [-0.12, 1.863, 3.089], [1.551, 0.908, 3.838], [1.551, 0.935, 0.619], [-0.022, 1.8, 6.38], [-0.016, 1.796, 8.266], [1.551, 0.898, 8.837], [1.551, 0.895, 5.946], [-1.551, 4.462, 1.223], [-1.551, 4.34, 3.155], [-0.003, 3.572, 3.788], [0.047, 3.571, 0.6], [-1.551, 4.451, 6.377], [-1.551, 4.462, 8.27], [0.01, 3.585, 8.851], [-0.003, 3.575, 5.709], [3.118, 1.8, 1.212], [3.222, 1.863, 3.089], [4.653, 0.909, 3.773], [4.653, 0.881, 0.619], [3.124, 1.8, 6.38], [3.118, 1.796, 8.266], [4.653, 0.885, 8.86], [4.653, 0.902, 5.698], [1.551, 4.479, 1.256], [1.551, 4.478, 3.181], [3.105, 3.572, 3.788], [3.055, 3.571, 0.6], [1.551, 4.478, 6.311], [1.551, 4.48, 8.212], [3.092, 3.585, 8.851], [3.105, 3.575, 5.709]]}}, "second_layer": {"material": "Al0.4375Ga0.5625N", "cell": "one special quasirandom structure of 32 atoms", "unstrained_a_by_Vegards_law_A": 3.147, "mean_strain_in_plane_percent": -1.43, "strain_along_growth_axis_percent": 0.86, "mean_tensile_stress_in_plane_GPa": -6.8, "mean_bond_lengths_A": {"Al–N": 1.88, "Ga–N": 1.931}, "band_gap_eV": {"HSE06": 4.265, "HSE06 with spin–orbit coupling": 4.265}, "HSE06_valleys_above_conduction_edge_eV": {"Γ": [0.0], "U": [1.43, 1.43, 1.43], "K": [1.84], "M": [2.42, 2.45, 2.43]}, "r2SCAN_splitting_of_top_two_valence_bands_by_strain_and_the_cells_low_symmetry_eV": 0.019, "structure_before_relaxing": {"cell_A": [[6.204, 0.0, 0.0], [-3.102, 5.373, 0.0], [0.0, 0.0, 10.266]], "symbols": ["Al", "N", "Al", "N", "Ga", "N", "Ga", "N", "Al", "N", "Al", "N", "Ga", "N", "Ga", "N", "Ga", "N", "Ga", "N", "Al", "N", "Ga", "N", "Ga", "N", "Al", "N", "Ga", "N", "Al", "N"], "positions_A": [[-0.0, 1.791, 1.283], [-0.0, 1.791, 3.208], [1.551, 0.895, 3.85], [1.551, 0.895, 0.642], [-0.0, 1.791, 6.416], [-0.0, 1.791, 8.341], [1.551, 0.895, 8.983], [1.551, 0.895, 5.775], [-1.551, 4.477, 1.283], [-1.551, 4.477, 3.208], [-0.0, 3.582, 3.85], [-0.0, 3.582, 0.642], [-1.551, 4.477, 6.416], [-1.551, 4.477, 8.341], [-0.0, 3.582, 8.983], [-0.0, 3.582, 5.775], [3.102, 1.791, 1.283], [3.102, 1.791, 3.208], [4.653, 0.895, 3.85], [4.653, 0.895, 0.642], [3.102, 1.791, 6.416], [3.102, 1.791, 8.341], [4.653, 0.895, 8.983], [4.653, 0.895, 5.775], [1.551, 4.477, 1.283], [1.551, 4.477, 3.208], [3.102, 3.582, 3.85], [3.102, 3.582, 0.642], [1.551, 4.477, 6.416], [1.551, 4.477, 8.341], [3.102, 3.582, 8.983], [3.102, 3.582, 5.775]]}, "structure_after_relaxing": {"cell_A": [[6.204, 0.0, 0.0], [-3.102, 5.373, 0.0], [0.0, 0.0, 10.266]], "symbols": ["Al", "N", "Al", "N", "Ga", "N", "Ga", "N", "Al", "N", "Al", "N", "Ga", "N", "Ga", "N", "Ga", "N", "Ga", "N", "Al", "N", "Ga", "N", "Ga", "N", "Al", "N", "Ga", "N", "Al", "N"], "positions_A": [[0.005, 1.791, 1.303], [0.034, 1.807, 3.194], [1.549, 0.892, 3.833], [1.519, 0.875, 0.686], [0.009, 1.795, 6.4], [0.004, 1.795, 8.335], [1.555, 0.895, 8.999], [1.586, 0.912, 5.727], [-1.558, 4.476, 1.301], [-1.557, 4.477, 3.206], [-0.006, 3.58, 3.819], [-0.035, 3.564, 0.699], [-1.551, 4.477, 6.401], [-1.583, 4.459, 8.347], [-0.006, 3.583, 9.014], [-0.003, 3.583, 5.703], [3.1, 1.8, 1.299], [3.069, 1.814, 3.239], [4.655, 0.899, 3.855], [4.686, 0.917, 0.667], [3.093, 1.796, 6.402], [3.094, 1.831, 8.302], [4.646, 0.901, 8.983], [4.619, 0.913, 5.798], [1.562, 4.473, 1.297], [1.558, 4.439, 3.243], [3.109, 3.583, 3.849], [3.141, 3.601, 0.603], [1.551, 4.466, 6.41], [1.579, 4.454, 8.363], [3.105, 3.577, 8.979], [3.104, 3.543, 5.734]]}}, "superlattice_before_relaxing": {"cell_A": [[6.204, 0.0, 0.0], [-3.102, 5.373, 0.0], [0.0, 0.0, 30.595]], "symbols": ["Al", "N", "In", "N", "Al", "N", "Al", "N", "Ga", "N", "Al", "N", "Al", "N", "Al", "N", "Al", "N", "Al", "N", "Al", "N", "Al", "N", "Al", "N", "Al", "N", "Al", "N", "Al", "N", "Al", "N", "In", "N", "Ga", "N", "Al", "N", "Al", "N", "Al", "N", "Al", "N", "Al", "N", "Al", "N", "Al", "N", "Ga", "N", "Ga", "N", "Al", "N", "Al", "N", "Ga", "N", "Ga", "N", "Ga", "N", "Ga", "N", "Al", "N", "Ga", "N", "Ga", "N", "Al", "N", "Ga", "N", "Al", "N", "Al", "N", "Al", "N", "Al", "N", "Al", "N", "Ga", "N", "Ga", "N", "Ga", "N", "Al", "N"], "positions_A": [[-0.016, 1.8, 1.212], [-0.12, 1.863, 3.089], [1.551, 0.908, 3.838], [1.551, 0.935, 0.619], [-0.022, 1.8, 6.38], [-0.016, 1.796, 8.266], [1.551, 0.898, 8.837], [1.551, 0.895, 5.946], [-1.551, 4.462, 1.223], [-1.551, 4.34, 3.155], [-0.003, 3.572, 3.788], [0.047, 3.571, 0.6], [-1.551, 4.451, 6.377], [-1.551, 4.462, 8.27], [0.01, 3.585, 8.851], [-0.003, 3.575, 5.709], [3.118, 1.8, 1.212], [3.222, 1.863, 3.089], [4.653, 0.909, 3.773], [4.653, 0.881, 0.619], [3.124, 1.8, 6.38], [3.118, 1.796, 8.266], [4.653, 0.885, 8.86], [4.653, 0.902, 5.698], [1.551, 4.479, 1.256], [1.551, 4.478, 3.181], [3.105, 3.572, 3.788], [3.055, 3.571, 0.6], [1.551, 4.478, 6.311], [1.551, 4.48, 8.212], [3.092, 3.585, 8.851], [3.105, 3.575, 5.709], [-0.016, 1.8, 11.343], [-0.12, 1.863, 13.219], [1.551, 0.908, 13.969], [1.551, 0.935, 10.75], [-1.551, 4.462, 11.354], [-1.551, 4.34, 13.285], [-0.003, 3.572, 13.919], [0.047, 3.571, 10.731], [3.118, 1.8, 11.343], [3.222, 1.863, 13.219], [4.653, 0.909, 13.904], [4.653, 0.881, 10.75], [1.551, 4.479, 11.387], [1.551, 4.478, 13.312], [3.105, 3.572, 13.919], [3.055, 3.571, 10.731], [0.005, 1.791, 16.5], [0.034, 1.807, 18.39], [1.549, 0.892, 19.03], [1.519, 0.875, 15.882], [0.009, 1.795, 21.597], [0.004, 1.795, 23.531], [1.555, 0.895, 24.195], [1.586, 0.912, 20.924], [-1.558, 4.476, 16.497], [-1.557, 4.477, 18.402], [-0.006, 3.58, 19.015], [-0.035, 3.564, 15.895], [-1.551, 4.477, 21.597], [-1.583, 4.459, 23.543], [-0.006, 3.583, 24.211], [-0.003, 3.583, 20.9], [3.1, 1.8, 16.495], [3.069, 1.814, 18.435], [4.655, 0.899, 19.052], [4.686, 0.917, 15.863], [3.093, 1.796, 21.598], [3.094, 1.831, 23.499], [4.646, 0.901, 24.179], [4.619, 0.913, 20.995], [1.562, 4.473, 16.493], [1.558, 4.439, 18.44], [3.109, 3.583, 19.045], [3.141, 3.601, 15.799], [1.551, 4.466, 21.607], [1.579, 4.454, 23.559], [3.105, 3.577, 24.176], [3.104, 3.543, 20.93], [0.005, 1.791, 26.766], [0.034, 1.807, 28.656], [1.549, 0.892, 29.296], [1.519, 0.875, 26.148], [-1.558, 4.476, 26.763], [-1.557, 4.477, 28.668], [-0.006, 3.58, 29.281], [-0.035, 3.564, 26.161], [3.1, 1.8, 26.761], [3.069, 1.814, 28.701], [4.655, 0.899, 29.318], [4.686, 0.917, 26.129], [1.562, 4.473, 26.759], [1.558, 4.439, 28.706], [3.109, 3.583, 29.311], [3.141, 3.601, 26.065]]}, "superlattice_after_relaxing": {"cell_A": [[6.204, 0.0, 0.0], [-3.102, 5.373, 0.0], [0.0, 0.0, 30.595]], "symbols": ["Al", "N", "In", "N", "Al", "N", "Al", "N", "Ga", "N", "Al", "N", "Al", "N", "Al", "N", "Al", "N", "Al", "N", "Al", "N", "Al", "N", "Al", "N", "Al", "N", "Al", "N", "Al", "N", "Al", "N", "In", "N", "Ga", "N", "Al", "N", "Al", "N", "Al", "N", "Al", "N", "Al", "N", "Al", "N", "Al", "N", "Ga", "N", "Ga", "N", "Al", "N", "Al", "N", "Ga", "N", "Ga", "N", "Ga", "N", "Ga", "N", "Al", "N", "Ga", "N", "Ga", "N", "Al", "N", "Ga", "N", "Al", "N", "Al", "N", "Al", "N", "Al", "N", "Al", "N", "Ga", "N", "Ga", "N", "Ga", "N", "Al", "N"], "positions_A": [[-0.011, 1.806, 1.22], [-0.116, 1.866, 3.09], [1.552, 0.906, 3.839], [1.549, 0.934, 0.615], [-0.022, 1.801, 6.373], [-0.015, 1.798, 8.254], [1.553, 0.9, 8.826], [1.552, 0.896, 5.941], [-1.548, 4.459, 1.22], [-1.549, 4.339, 3.149], [-0.002, 3.574, 3.789], [0.042, 3.567, 0.575], [-1.55, 4.452, 6.373], [-1.55, 4.464, 8.259], [0.012, 3.586, 8.839], [-0.002, 3.577, 5.704], [3.114, 1.804, 1.217], [3.22, 1.865, 3.088], [4.654, 0.91, 3.765], [4.655, 0.886, 0.662], [3.126, 1.801, 6.373], [3.12, 1.798, 8.254], [4.655, 0.888, 8.853], [4.654, 0.902, 5.687], [1.55, 4.471, 1.247], [1.551, 4.475, 3.172], [3.106, 3.574, 3.786], [3.062, 3.57, 0.589], [1.553, 4.48, 6.306], [1.553, 4.482, 8.202], [3.094, 3.586, 8.843], [3.106, 3.577, 5.701], [-0.012, 1.802, 11.328], [-0.115, 1.864, 13.2], [1.55, 0.908, 13.966], [1.554, 0.938, 10.732], [-1.547, 4.465, 11.339], [-1.547, 4.345, 13.263], [-0.005, 3.572, 13.904], [0.05, 3.572, 10.714], [3.118, 1.801, 11.333], [3.221, 1.861, 13.208], [4.658, 0.911, 13.882], [4.655, 0.883, 10.738], [1.551, 4.48, 11.374], [1.55, 4.478, 13.296], [3.11, 3.577, 13.895], [3.057, 3.572, 10.719], [-0.018, 1.803, 16.524], [0.014, 1.813, 18.413], [1.545, 0.889, 19.014], [1.518, 0.873, 16.069], [0.01, 1.792, 21.601], [0.003, 1.794, 23.54], [1.552, 0.894, 24.203], [1.583, 0.911, 20.919], [-1.55, 4.449, 16.524], [-1.556, 4.458, 18.426], [-0.007, 3.579, 19.037], [-0.036, 3.556, 15.827], [-1.555, 4.479, 21.599], [-1.587, 4.46, 23.549], [-0.011, 3.583, 24.213], [-0.001, 3.584, 20.918], [3.128, 1.805, 16.523], [3.08, 1.815, 18.459], [4.652, 0.891, 19.073], [4.692, 0.919, 15.799], [3.087, 1.795, 21.601], [3.09, 1.83, 23.506], [4.643, 0.902, 24.184], [4.617, 0.91, 21.014], [1.553, 4.475, 16.467], [1.552, 4.436, 18.432], [3.104, 3.581, 19.057], [3.141, 3.6, 15.798], [1.55, 4.465, 21.624], [1.577, 4.453, 23.576], [3.104, 3.575, 24.181], [3.098, 3.544, 20.942], [0.004, 1.792, 26.768], [0.035, 1.807, 28.658], [1.545, 0.894, 29.305], [1.518, 0.874, 26.159], [-1.558, 4.475, 26.77], [-1.555, 4.478, 28.681], [0.001, 3.58, 29.282], [-0.039, 3.563, 26.165], [3.099, 1.799, 26.769], [3.069, 1.812, 28.715], [4.66, 0.892, 29.313], [4.684, 0.919, 26.136], [1.559, 4.472, 26.752], [1.556, 4.438, 28.693], [3.102, 3.587, 29.304], [3.143, 3.599, 26.074]]}, "run_times": ["r²SCAN+rVV10 relaxation of a strained layer in VASP, 2 runs (32 atoms): 965 to 1,383 s each on 16 vCPUs (Intel Xeon).", "r²SCAN and HSE06 levels of a strained layer in VASP, 2 runs (32 atoms): 768 to 2,197 s each on 16 vCPUs (AMD EPYC).", "r²SCAN levels of a strained layer, without and with spin–orbit coupling, in VASP, 2 runs (32 atoms): 582 to 943 s each on 16 vCPUs (AMD EPYC, Intel Xeon).", "r²SCAN relaxation of the superlattice in VASP, 2 runs (96 atoms): 1,292 to 1,563 s each on 60 vCPUs (AMD EPYC)."]}